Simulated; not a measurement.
{"formula": "Pr3Si2", "space_group": "P4/mbm", "property": "Bader charges", "method": {"name": "r²SCAN, with Bader's analysis of the density", "program": "our DFT code", "known_error": "In our tests on ten compounds of lanthanides with 4f in the core, our DFT code's charge on the lanthanide was 0.03 to 0.08 e higher than VASP's, and no other element's differed by more."}, "notes": ["Sites are numbered by element in the order of the structure's list, and are given only where an element's atoms differ by 0.05 e or more.", "A Bader charge is not an oxidation state: in a salt it's usually smaller, and in an alloy it also counts how the atoms share the space.", "Our own script averages the atoms' charges, and gives any maximum of the density on a bond between two like atoms of a non-metal or metalloid to those atoms.", "Electrons between the atoms, as in an electride, count as an atom's unless the density has a maximum there.", "The remaining notes are on the crystal's structure and ground state.", "Pr is calculated as trivalent, with its 4f electrons held in the core, so their moment and levels are left out. Its PAW file is pslibrary's, regenerated with an added f projector that was set by agreement with VASP."], "caution": "The crystal's structure or ground state is in some doubt; see the notes after the results.", "values": {"mean_charges_e": {"Pr": 1.05, "Si": -1.57}, "charges_of_unlike_sites_e": {"Pr1": 0.81, "Pr2": 1.17}, "mean_basin_volumes_Å3": {"Pr": 25.8, "Si": 29.4}}, "structure": {"cell": {"a": 7.865, "c": 4.402}, "sites": [["Pr", "2a", 0, 0, 0], ["Pr", "4h", 0.1767, 0.6767, 0.5], ["Si", "4g", 0.3903, 0.8903, 0]], "relaxed_in": "r²SCAN", "starting_structure": "a calculated one from the Materials Project"}, "ground_state": {"method": "r²SCAN", "program": "our DFT code", "energy_above_hull_meV_per_atom": 0, "magnetic_order_without_4f_moments": "ferromagnetic"}, "notes_on_the_results": {"notes": ["The remaining notes are on the crystal's structure and ground state.", "DFT often gives a metal weak moments, outside its 4f shells, that the real one lacks, so this one's may not be real.", "In its magnetic order, a distortion shifts atoms by up to 0.01 Å, which is averaged out in the structure that is given."]}, "run_times": {"this_property": ["Our DFT code, r²SCAN single point with Bader charges (10 atoms, 350 k-points, spin-polarised): 74 s on 16 vCPUs (AMD EPYC)."]}}